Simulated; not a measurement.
{"formula": "Sr4GaSn", "space_group": "C2/c", "property": "electric field gradients and quadrupole couplings", "method": {"name": "r²SCAN", "program": "dft", "known_error": "In our tests on 74 crystals, 83 quadrupole couplings of various elements lay typically 10% from the measured ones, and within 25% four times in five, though small ones can be far off."}, "notes": ["The gradients are for atoms at rest. Vzz is the tensor's principal value of largest size. A coupling is the size of eQVzz/h, for the isotope's tabulated quadrupole moment Q (Stone, IAEA, INDC(NDS)-0833, 2021). A site's number counts its element's sites in the structure's order.", "Spin–orbit coupling is left out, which can move the gradients at and beside Sn. In our tests it moved some heavy elements' by next to nothing, and Bi's in Bi₂Se₃ by over half."], "caution": "Some of these results are doubtful; see the notes after them.", "structure": {"cell": {"a": 10.466, "b": 15.04, "c": 7.245, "beta": 121.54}, "sites": [["Sr", "8f", 0.1222, 0.1726, 0.0796], ["Sr", "8f", 0.2029, 0.4448, 0.2696], ["Ga", "4e", 0, 0.0105, 0.25], ["Sn", "4e", 0, 0.6394, 0.25]], "relaxed_in": "r²SCAN", "starting_structure": "a calculated one from the Alexandria database"}, "values": {"sites": {"Sr1": {"Vzz_1e21_V_per_m2": -5.57, "asymmetry": 0.62, "isotope": "87Sr", "quadrupole_coupling_size_MHz": 41.1, "highest_NQR_line_MHz": 6.63}, "Sr2": {"Vzz_1e21_V_per_m2": -7.12, "asymmetry": 0.92, "isotope": "87Sr", "quadrupole_coupling_size_MHz": 52.5, "highest_NQR_line_MHz": 8.13}, "Ga": {"Vzz_1e21_V_per_m2": 9.58, "asymmetry": 0.44, "Vzz_axis": "towards a neighbouring Ga", "isotope": "69Ga", "quadrupole_coupling_size_MHz": 39.6, "highest_NQR_line_MHz": 20.4}, "Sn": {"Vzz_1e21_V_per_m2": 13.1, "asymmetry": 0.36}}}, "ground_state": {"method": "r²SCAN", "program": "dft", "energy_above_hull_meV_per_atom": 67, "magnetic_order": "none"}, "notes_on_the_results": {"notes": ["By Löwdin's projections, Ga's p orbital along the axis of Vzz holds 0.62 electrons, and the two across it 0.98 each on average. These counts move charge from anions to cations, so they compare only between sites with like neighbours, and to about 0.03 electron. In our tests such counts followed large changes of a gradient, but not always those of about 10%.", "At Sr1, Sr2 and Sn, a coarser mesh of k-points may change the gradient by up to a quarter, or by 0.04 × 10²¹ V/m² where it is small.", "Where the asymmetry is near 1, Vzz's sign and axis say little."]}, "run_times": {"this_property": ["r²SCAN single point with electric field gradients, 2 runs (12 atoms): 18 s (192 k-points) and 33 s (420 k-points) on 16 vCPUs (AMD EPYC).", "r²SCAN single point (12 atoms, 192 k-points): 20 s on 16 vCPUs (AMD EPYC).", "Together these used 19 vCPU-minutes."]}}